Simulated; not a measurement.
{"formula": "Ag5Ga2Sn2", "space_group": "P-1", "property": "Bader charges", "method": {"name": "r²SCAN, with Bader's analysis of the density", "program": "our DFT code", "known_error": "In our tests on over 100 crystals, our DFT code's and VASP's mean charges of an element differed by 0.01 e in the median, and by about 0.3 e at most, in perchlorates, where our DFT code's match a calculation with all the electrons."}, "notes": ["Sites are numbered by element in the order of the structure's list, and are given only where an element's atoms differ by 0.05 e or more.", "A Bader charge is not an oxidation state: in a salt it's usually smaller, and in an alloy it also counts how the atoms share the space.", "Our own script averages the atoms' charges, and gives any maximum of the density on a bond between two like atoms of a non-metal or metalloid to those atoms.", "Electrons between the atoms, as in an electride, count as an atom's unless the density has a maximum there.", "The values leave out spin–orbit coupling.", "The remaining notes are on the crystal's structure and ground state.", "r²SCAN puts grey tin, the reference for Sn, about 0.1 eV per atom too far below white tin, the metal (against the real difference in Mehl et al., arXiv:2010.07168). So a metal's formation energy can be about 0.1 eV too high for each Sn atom, as our fit to measured intermetallics also finds, with a wide scatter. That changes its energy above the hull only where elemental Sn is a competing phase."], "values": {"mean_charges_e": {"Ag": -0.16, "Ga": 0.16, "Sn": 0.24}, "charges_of_unlike_sites_e": {"Ag1": -0.12, "Ag2": -0.14, "Ag3": -0.21}, "mean_basin_volumes_Å3": {"Ag": 19.1, "Ga": 16.7, "Sn": 24.5}}, "structure": {"cell": {"a": 5.255, "b": 5.639, "c": 7.055, "alpha": 71.58, "beta": 71.86, "gamma": 66.67}, "sites": [["Ag", "1a", 0, 0, 0], ["Ag", "2i", 0.2768, 0.8782, 0.6086], ["Ag", "2i", 0.3026, 0.3351, 0.7264], ["Ga", "2i", 0.1762, 0.6485, 0.354], ["Sn", "2i", 0.2803, 0.2203, 0.1685]], "relaxed_in": "r²SCAN", "starting_structure": "a calculated one from the Alexandria database"}, "ground_state": {"method": "r²SCAN", "program": "our DFT code", "energy_above_hull_meV_per_atom": 105, "magnetic_order": "none"}, "run_times": {"this_property": ["Our DFT code, r²SCAN single point with Bader charges (9 atoms, 480 k-points): 14 s on 16 vCPUs (AMD EPYC)."]}}